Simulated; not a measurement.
{"formula": "PdZn3", "space_group": "I4/mmm", "property": "Bader charges", "method": {"name": "r²SCAN, with Bader's analysis of the density", "program": "our DFT code", "known_error": "In our tests on over 100 crystals, our DFT code's and VASP's mean charges of an element differed by 0.01 e in the median, and by about 0.3 e at most, in perchlorates, where our DFT code's match a calculation with all the electrons."}, "notes": ["Sites are numbered by element in the order of the structure's list, and are given only where an element's atoms differ by 0.05 e or more.", "A Bader charge is not an oxidation state: in a salt it's usually smaller, and in an alloy it also counts how the atoms share the space.", "Our own script averages the atoms' charges, and gives any maximum of the density on a bond between two like atoms of a non-metal or metalloid to those atoms.", "Electrons between the atoms, as in an electride, count as an atom's unless the density has a maximum there."], "caution": "The crystal's structure or ground state is in some doubt; see the notes after the results.", "structure": {"cell": {"a": 3.711, "c": 8.059}, "sites": [["Pd", "2a", 0, 0, 0], ["Zn", "2b", 0, 0, 0.5], ["Zn", "4d", 0, 0.5, 0.25]], "relaxed_in": "r²SCAN", "starting_structure": "a calculated one from the Materials Project"}, "values": {"mean_charges_e": {"Pd": -0.68, "Zn": 0.23}, "charges_of_unlike_sites_e": {"Zn1": 0.3, "Zn2": 0.19}, "mean_basin_volumes_Å3": {"Pd": 17.7, "Zn": 12.6}}, "ground_state": {"method": "r²SCAN", "program": "our DFT code", "energy_above_hull_meV_per_atom": 0, "magnetic_order": "none"}, "notes_on_the_results": {"notes": ["The remaining notes are on the crystal's structure and ground state.", "Learned potentials relaxed some other structures of this formula and put them higher, and DFT didn't calculate them, so one may still be lower."]}, "run_times": {"this_property": ["Our DFT code, r²SCAN single point with Bader charges (4 atoms, 3,888 k-points): 23 s on 4 vCPUs (AMD EPYC)."]}}